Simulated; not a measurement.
{"formula": "Ag3CuF8", "space_group": "C222", "property": "relaxed structure and formation energy", "method": {"name": "r²SCAN+U (U = 3 eV on Cu)", "program": "dft", "known_error": "On oxides, oxysalts and halides of mono- and divalent Cu in our tests, each left out of the fit of its elements' energies, it missed measured formation enthalpies by 0.02 eV per atom on average. Its competing phases and elements may have used any of our builds. Put on one zero, their energies agreed within 0.13 meV per atom in nine of ten, but about one magnetic run in fifty ended in another state."}, "notes": ["The hull is built from a list of measured and predicted phases of these elements, in the same method. Most of those were relaxed by a learned potential and then loosely by DFT, which in a few left the potential's cell as it was.", "The energies of the metals with a U, and of O₂, F₂ and Cl₂, each have a shift that is fitted to measured formation enthalpies.", "A label such as Ag1 counts that element's sites, in the structure's order.", "The formation energy is relative to fcc Ag, Cu's fitted energy and F₂'s fitted energy.", "r²SCAN+U can choose the wrong magnetic order, or give one to a crystal that really has none.", "Where Cu is beyond divalent, the gap and the moments can be false: r²SCAN with a U gave both to LaCuO₃, whose films are paramagnetic metals (Wang et al., arXiv:2504.07369, 2025)."], "caution": "Some of these results are doubtful; see the notes after them.", "values": {"formation_energy_eV_per_atom": -1.393, "energy_above_hull_meV_per_atom": 83, "band_gap_eV": 0.51, "gap_is_direct": false, "least_direct_gap_eV": 0.6, "density_g_per_cm3": 4.72, "volume_Å3_per_atom": 15.82, "magnetic_order": "ferrimagnetic", "kind_of_order_is_decided_in_this_method": false, "net_moment_μB_per_formula_unit": 2.0, "dimensions_of_bonding": 3, "is_polar": false, "nearest_neighbours_Å": {"Cu–F": 1.92, "Ag–F": 2.09}, "neighbours": {"Ag1": "6 F (4 at 2.10 and 2 at 2.52 Å) [AgF₆ octahedron, uneven bonds, angles 78 to 103°]", "Ag2": "6 F (2 at 2.09, 2 at 2.10 and 2 at 2.66 Å) [AgF₆ octahedron, uneven bonds, angles 74 to 102°]", "Cu": "6 F (4 at 1.92 and 2 at 2.36 Å) [CuF₆ octahedron, uneven bonds, angles 85 to 95°]", "F1": "3 Ag (2 at 2.09 and 1 at 2.52 Å, the nearest two 164° apart)", "F2": "2 Ag at 2.10 Å (155° apart) and 1 Cu at 2.36 Å", "F3": "1 Cu at 1.92 Å and 2 Ag at 2.10 and 2.66 Å"}, "shortest_distances_of_other_pairs_Å": {"Ag–Cu": 3.02, "Ag–Ag": 3.49}, "lowest_mixture_of_other_formulas": [{"formula": "AgF2", "space_group": "Pbca", "share_of_atoms": 0.75, "formation_energy_eV_per_atom": -1.342, "structure_is_from": "the Materials Project"}, {"formula": "CuF2", "space_group": "P2_1/c", "share_of_atoms": 0.25, "formation_energy_eV_per_atom": -1.878, "structure_is_from": "the Materials Project"}], "energy_above_that_mixture_meV_per_atom": 83}, "structure": {"cell": {"a": 5.58, "b": 11.262, "c": 6.042}, "sites": [["Ag", "2a", 0, 0, 0], ["Ag", "4k", 0.25, 0.25, 0.7475], ["Cu", "2d", 0, 0, 0.5], ["F", "4g", 0, 0.2242, 0], ["F", "4h", 0, 0.2091, 0.5], ["F", "8l", 0.2351, 0.0142, 0.7294]], "relaxed_in": "r²SCAN+U (U = 3 eV on Cu)", "before_relaxation": {"source": "a calculated one from the Alexandria database", "space_group": "C222", "cell": {"a": 5.368, "b": 11.777, "c": 6.444}, "sites": [["Ag", "2a", 0, 0, 0], ["Ag", "4k", 0.25, 0.25, 0.7473], ["Cu", "2d", 0, 0, 0.5], ["F", "4g", 0, 0.1955, 0], ["F", "4h", 0, 0.2093, 0.5], ["F", "8l", 0.2333, 0.0081, 0.703]]}}, "notes_on_the_results": {"notes": ["DFT reaches this structure both by itself and after a learned potential has taken the relaxation's first steps. No distortion of lower symmetry was looked for, except any that an order of spins or orbitals brings, so the crystal may be unstable against one.", "Through its 6 F, Ag1 shares edges with 4 Ag and 2 Cu. Through its 6 F, Ag2 shares edges with 2 Ag and 2 Cu, and corners with 4 Ag (Ag–F–Ag 155 to 164°). Through its 6 F, Cu shares edges with 6 Ag.", "Another structure of this formula, one built by analogy with a form of CeAg₃F₈, in space group R-3m, lies 54 meV per atom below the crystal. That structure has a formation energy of −1.448 eV per atom and 12.6 Å³ per atom, and is listed with 12 atoms in its primitive cell. On its own mesh of k-points, that structure's gap is 0.1 eV in r²SCAN+U (a full calculation may find another magnetic order, and a gap that differs by about 1 eV).", "The magnetic order is undecided, since the lowest states are too close to rank with confidence.", "Occupations of the d shells' natural orbitals, out of 1 for each spin, with U = 3 eV on Cu: Cu, majority 1.00 × 3, 0.99 × 2 and minority 1.00 × 3, 0.99, 0.22.", "The electrons with a U may settle in several states, and this is the lowest that a search found in this cell.", "The band gap runs from the top of the valence bands at Γ in the majority spin to the bottom of the conduction bands at the zone-boundary point k = (0.5, 0.5, 0.5) in the other. The least direct gap within one spin lies at the zone-boundary point k = (0.5, 0.5, 0.5). Here k is in the reciprocal axes of the conventional cell.", "The crystal has moments on Ag, which has no U, and in our tests on such compounds the gap in r²SCAN+U was typically a third of HSE06's."]}, "run_times": {"relaxation_and_ground_state": ["The learned potential PET-MAD, first guess at the structure, which DFT may not use (12 atoms): 13 s on 4 vCPUs (AMD EPYC).", "r²SCAN+U single point, 12 runs (12 atoms): from 8 s (36 k-points, spin-polarised, light settings) to 36 s (144 k-points, spin-polarised, light settings) on 4 vCPUs (AMD EPYC), summing to 5.1 min.", "r²SCAN+U single point, 10 runs (spin-polarised, light settings): from 12 s (12 atoms, 144 k-points) to 37 s (24 atoms, 80 k-points) on 16 vCPUs (AMD EPYC), summing to 3.6 min.", "r²SCAN+U search for the lowest filling of the orbitals, 3 runs (12 atoms, spin-polarised, light settings): from 19 s (20 k-points) to 2.5 min (3×3×3 k-mesh) on 4 vCPUs (AMD EPYC), summing to 3.7 min.", "r²SCAN+U relaxation, 9 runs (spin-polarised): from 27 s (12 atoms, 120 k-points, 8 steps) to 1.7 min (24 atoms, 240 k-points, 5 steps) on 16 vCPUs, summing to 8.4 min.", "r²SCAN+U single point with band energies, 2 runs (12 atoms, 480 k-points, spin-polarised): 35 s (bands at 53 k-points) and 71 s (bands at 220 k-points) on 16 vCPUs (AMD EPYC).", "Together these used 4.3 vCPU-hours."]}}